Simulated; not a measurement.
{"material": "Cu(001) on Sn-ended Ti₂SnC(0001) (211 MAX structure)", "family": "metal films on conducting carbides and nitrides", "design": {"metal": "Cu(001)", "substrate": "Ti2SnC(0001):Sn"}, "interface": "Cu(001) on Sn-ended Ti₂SnC(0001) (211 MAX structure)", "metal_structure": "fcc", "model": "A clean film on a clean face, at 0 K. It is strained to a common cell with at least six of its atoms to a layer, and never to a smaller one or a multiple of that, even where the two lattices match, so it usually meets the face at many different sites. The work of adhesion is the work to part them, or twice the metal's surface energy if that is less. The contact angle follows from it by the Young–Dupré equation.", "method": "r²SCAN+rVV10 with PAW at 450 eV, in the DFT code. The learned potential PET-MAD searched for the face's reconstruction and the film's placing, and DFT relaxed the lowest that it found, with the ceramic's lower half held and the film's outer layers rigid. There is no dipole correction. Each material's crystal and surface energy, and an insulator's band edges, were calculated once beforehand, and aren't among this design's timed runs.", "check_against_measurements": {"summary": "The work of adhesion was compared with published wetting, mostly read at second hand (Samsonov 1980, Xiao 1996, Nicholas 1998, Frage 2002, and others). Nearly all is of liquid drops, whose works were divided by 0.78, the median ratio of the liquids' measured tensions to the calculated surface energies. Only six pairs on these crystals were scored, too few for a verdict. Changes between Ag, Cu, Co and Ni on TiN were 0.89 J/m² off, against 1.68 for predicting none. The one change of substrate was 2.7 J/m² off, against a single doubtful angle for Co on ZrN, so the least change is supported only for a change of metal. On TiN and TiC, Ag, Cu, Co and Sn came out 0.5 to 1.2 J/m² too high. Pairs that reacted in the laboratory or were disputed were left out, though some are allowed here, such as Co on TiC. The angle was not scored, and the height is unchecked. Those six are all on the rock salt structure. Two that were found later, Cu on Mo₂C and Ag on Ti₂SnC, were missed by 0.1 and 0.2 J/m². The second was calculated to wet fully, so its value is just twice silver's surface energy. The other structures are unchecked, as are films of Sb, Bi and compounds.", "properties": {"work of adhesion": {"bar": "missed, with an error in a change of 1.30 J/m² where at most 0.45 was allowed, on 4 independent changes where 8 were needed", "least_change_taken_as_resolved": "1.5 J/m²"}}}, "known_limit": "The work to part is the strained film's, while the metal's surface energy is the unstrained one. The contact angle, the cap on the work of adhesion and any interface energy therefore mix the two, and may be biased where the strain changes the film's area by over 5%, as it does in this cell. The size of that bias wasn't calculated.", "warnings": ["This face's ending names its highest atoms, or an ionic crystal's highest cation, which needn't make up its whole outer plane."], "work_of_adhesion_J_per_m2": 2.52, "work_to_part_J_per_m2": 2.52, "work_to_part_before_sides_relax_J_per_m2": 2.68, "work_to_part_by_PET_MAD_J_per_m2": 2.01, "given_back_as_sides_relax_J_per_m2": {"film": 0.04, "ceramic": 0.11}, "contact_angle_degrees": 76, "metal_surface_energy_J_per_m2": 2.02, "ceramic_surface_energy_mean_of_both_faces_J_per_m2": 2.21, "first_layer_above_highest_ceramic_atom_angstrom": 2.32, "first_layer_to_nearest_ceramic_atom": {"Cu–Ti": {"least_angstrom": 4.56, "mean_angstrom": 4.83, "film_atoms": 15, "film_atoms_near_the_least": 11, "near_means_within_angstrom": 0.35}, "Cu–C": {"least_angstrom": 5.73, "mean_angstrom": 5.91, "film_atoms": 15, "film_atoms_near_the_least": 14, "near_means_within_angstrom": 0.35}, "Cu–Sn": {"least_angstrom": 2.52, "mean_angstrom": 2.64, "film_atoms": 15, "film_atoms_near_the_least": 15, "near_means_within_angstrom": 0.35}}, "in_the_top_angstrom_of_a_cell_of_the_bare_face": "1 Sn", "area_angstrom2": 86.3, "film_principal_strains": [-0.0291, -0.0657], "angle_as_laid_between_film_shortest_in_plane_bond_and_face_shortest_repeat_degrees": 4.3, "k_mesh": [5, 2, 1], "crystals": ["Ti₂SnC is indexed in P63/mmc, with a = 3.156 Å, c = 13.692 Å, as DFT relaxed it. It started from the Materials Project's entry mp-3871, which PET-MAD relaxed first."], "structure_relaxed_by_PET_MAD": {"cell_angstrom": [[0.0, 5.467, 0.0], [-15.781, 0.0, 0.0], [0.0, 0.0, 30.4]], "elements": ["Ti", "Ti", "Ti", "Ti", "Ti", "Ti", "Ti", "Ti", "Ti", "Ti", "C", "C", "C", "C", "C", "C", "C", "C", "C", "C", "Ti", "Ti", "Ti", "Ti", "Ti", "Ti", "Ti", "Ti", "Ti", "Ti", "Sn", "Sn", "Sn", "Sn", "Sn", "Sn", "Sn", "Sn", "Sn", "Sn", "Ti", "Ti", "Ti", "Ti", "Ti", "Ti", "Ti", "Ti", "Ti", "Ti", "C", "C", "C", "C", "C", "C", "C", "C", "C", "C", "Ti", "Ti", "Ti", "Ti", "Ti", "Ti", "Ti", "Ti", "Ti", "Ti", "Sn", "Sn", "Sn", "Sn", "Sn", "Sn", "Sn", "Sn", "Sn", "Sn", "Cu", "Cu", "Cu", "Cu", "Cu", "Cu", "Cu", "Cu", "Cu", "Cu", "Cu", "Cu", "Cu", "Cu", "Cu", "Cu", "Cu", "Cu", "Cu", "Cu", "Cu", "Cu", "Cu", "Cu", "Cu", "Cu", "Cu", "Cu", "Cu", "Cu", "Cu", "Cu", "Cu", "Cu", "Cu", "Cu", "Cu", "Cu", "Cu", "Cu", "Cu", "Cu", "Cu", "Cu", "Cu", "Cu", "Cu", "Cu", "Cu", "Cu", "Cu", "Cu", "Cu", "Cu", "Cu", "Cu", "Cu", "Cu", "Cu", "Cu"], "positions_angstrom": [[-12.624, 1.822, 5.5], [-14.202, 4.556, 5.5], [-9.468, 1.822, 5.5], [-11.046, 4.556, 5.5], [-6.312, 1.822, 5.5], [-7.89, 4.556, 5.5], [-3.156, 1.822, 5.5], [-4.734, 4.556, 5.5], [-15.78, 1.822, 5.5], [-1.578, 4.556, 5.5], [-12.624, 0.0, 6.545], [-14.202, 2.733, 6.545], [-9.468, 0.0, 6.545], [-11.046, 2.733, 6.545], [-6.312, 0.0, 6.545], [-7.89, 2.733, 6.545], [-3.156, 0.0, 6.545], [-4.734, 2.733, 6.545], [-15.78, 0.0, 6.545], [-1.578, 2.733, 6.545], [-11.046, 0.912, 7.696], [-12.624, 3.645, 7.696], [-7.89, 0.912, 7.696], [-9.468, 3.645, 7.696], [-4.734, 0.912, 7.696], [-6.312, 3.645, 7.696], [-1.578, 0.912, 7.696], [-3.156, 3.645, 7.696], [-14.202, 0.912, 7.696], [-15.78, 3.645, 7.696], [-12.624, 1.822, 10.012], [-14.202, 4.556, 10.012], [-9.468, 1.822, 10.012], [-11.046, 4.556, 10.012], [-6.312, 1.822, 10.012], [-7.89, 4.556, 10.012], [-3.156, 1.822, 10.012], [-4.734, 4.556, 10.012], [0.0, 1.822, 10.012], [-1.578, 4.556, 10.012], [-11.044, 0.915, 12.349], [-12.622, 3.653, 12.347], [-7.894, 0.907, 12.352], [-9.467, 3.643, 12.352], [-4.738, 0.904, 12.352], [-6.316, 3.639, 12.352], [-1.581, 0.915, 12.349], [-3.161, 3.642, 12.352], [-14.2, 0.919, 12.347], [-0.001, 3.651, 12.347], [-12.62, 0.009, 13.474], [-14.202, 2.745, 13.468], [-9.471, -0.001, 13.476], [-11.044, 2.736, 13.472], [-6.319, -0.012, 13.478], [-7.892, 2.729, 13.48], [-3.16, -0.003, 13.476], [-4.742, 2.723, 13.477], [0.001, 0.007, 13.469], [-1.581, 2.735, 13.474], [-12.624, 1.84, 14.582], [-14.198, 4.57, 14.583], [-9.468, 1.819, 14.594], [-11.045, 4.556, 14.588], [-6.321, 1.804, 14.584], [-7.901, 4.55, 14.594], [-3.163, 1.819, 14.589], [-4.741, 4.542, 14.59], [0.004, 1.832, 14.582], [-1.576, 4.562, 14.581], [-11.062, 0.927, 16.898], [-12.606, 3.7, 16.962], [-7.914, 0.892, 17.006], [-9.463, 3.63, 16.989], [-4.76, 0.855, 16.961], [-6.333, 3.602, 16.919], [-1.583, 0.929, 16.94], [-3.16, 3.629, 16.942], [-14.179, 0.968, 16.936], [-15.777, 3.674, 16.936], [-18.099, 8.184, 19.274], [-17.076, 6.002, 19.421], [-16.003, 9.286, 19.44], [-20.204, 7.073, 19.391], [-19.166, 10.36, 19.263], [-23.357, 8.177, 19.198], [-22.292, 5.979, 19.269], [-21.268, 9.251, 19.362], [-25.485, 7.117, 19.144], [-24.428, 10.375, 19.272], [-28.653, 8.196, 19.351], [-27.578, 6.028, 19.355], [-26.56, 9.303, 19.284], [-30.759, 7.096, 19.32], [-29.695, 10.38, 19.164], [-17.6, 9.827, 21.233], [-16.539, 7.641, 21.234], [-15.467, 5.454, 21.226], [-19.69, 8.727, 21.21], [-18.648, 6.544, 21.234], [-22.864, 9.831, 21.2], [-21.812, 7.636, 21.224], [-20.749, 5.438, 21.214], [-24.948, 8.726, 21.156], [-23.911, 6.556, 21.15], [-28.112, 9.84, 21.194], [-27.044, 7.646, 21.207], [-25.996, 5.455, 21.203], [-30.201, 8.734, 21.229], [-29.158, 6.547, 21.202], [-18.115, 8.187, 23.12], [-17.063, 6.001, 23.12], [-16.01, 9.28, 23.12], [-20.219, 7.094, 23.12], [-19.167, 10.374, 23.12], [-23.375, 8.187, 23.12], [-22.323, 6.001, 23.12], [-21.271, 9.28, 23.12], [-25.479, 7.094, 23.12], [-24.427, 10.374, 23.12], [-28.635, 8.187, 23.12], [-27.583, 6.001, 23.12], [-26.531, 9.28, 23.12], [-30.739, 7.094, 23.12], [-29.687, 10.374, 23.12], [-17.589, 9.827, 24.9], [-16.536, 7.641, 24.9], [-15.484, 5.454, 24.9], [-19.693, 8.734, 24.9], [-18.641, 6.547, 24.9], [-22.849, 9.827, 24.9], [-21.797, 7.641, 24.9], [-20.745, 5.454, 24.9], [-24.953, 8.734, 24.9], [-23.901, 6.547, 24.9], [-28.109, 9.827, 24.9], [-27.057, 7.641, 24.9], [-26.005, 5.454, 24.9], [-30.213, 8.734, 24.9], [-29.161, 6.547, 24.9]]}, "structure_relaxed_by_DFT": {"cell_angstrom": [[0.0, 5.467, 0.0], [-15.781, 0.0, 0.0], [0.0, 0.0, 30.4]], "elements": ["Ti", "Ti", "Ti", "Ti", "Ti", "Ti", "Ti", "Ti", "Ti", "Ti", "C", "C", "C", "C", "C", "C", "C", "C", "C", "C", "Ti", "Ti", "Ti", "Ti", "Ti", "Ti", "Ti", "Ti", "Ti", "Ti", "Sn", "Sn", "Sn", "Sn", "Sn", "Sn", "Sn", "Sn", "Sn", "Sn", "Ti", "Ti", "Ti", "Ti", "Ti", "Ti", "Ti", "Ti", "Ti", "Ti", "C", "C", "C", "C", "C", "C", "C", "C", "C", "C", "Ti", "Ti", "Ti", "Ti", "Ti", "Ti", "Ti", "Ti", "Ti", "Ti", "Sn", "Sn", "Sn", "Sn", "Sn", "Sn", "Sn", "Sn", "Sn", "Sn", "Cu", "Cu", "Cu", "Cu", "Cu", "Cu", "Cu", "Cu", "Cu", "Cu", "Cu", "Cu", "Cu", "Cu", "Cu", "Cu", "Cu", "Cu", "Cu", "Cu", "Cu", "Cu", "Cu", "Cu", "Cu", "Cu", "Cu", "Cu", "Cu", "Cu", "Cu", "Cu", "Cu", "Cu", "Cu", "Cu", "Cu", "Cu", "Cu", "Cu", "Cu", "Cu", "Cu", "Cu", "Cu", "Cu", "Cu", "Cu", "Cu", "Cu", "Cu", "Cu", "Cu", "Cu", "Cu", "Cu", "Cu", "Cu", "Cu", "Cu"], "positions_angstrom": [[-12.624, 1.822, 5.5], [-14.202, 4.556, 5.5], [-9.468, 1.822, 5.5], [-11.046, 4.556, 5.5], [-6.312, 1.822, 5.5], [-7.89, 4.556, 5.5], [-3.156, 1.822, 5.5], [-4.734, 4.556, 5.5], [-15.78, 1.822, 5.5], [-1.578, 4.556, 5.5], [-12.624, 0.0, 6.545], [-14.202, 2.733, 6.545], [-9.468, 0.0, 6.545], [-11.046, 2.733, 6.545], [-6.312, 0.0, 6.545], [-7.89, 2.733, 6.545], [-3.156, 0.0, 6.545], [-4.734, 2.733, 6.545], [-15.78, 0.0, 6.545], [-1.578, 2.733, 6.545], [-11.046, 0.912, 7.696], [-12.624, 3.645, 7.696], [-7.89, 0.912, 7.696], [-9.468, 3.645, 7.696], [-4.734, 0.912, 7.696], [-6.312, 3.645, 7.696], [-1.578, 0.912, 7.696], [-3.156, 3.645, 7.696], [-14.202, 0.912, 7.696], [-15.78, 3.645, 7.696], [-12.624, 1.822, 10.012], [-14.202, 4.556, 10.012], [-9.468, 1.822, 10.012], [-11.046, 4.556, 10.012], [-6.312, 1.822, 10.012], [-7.89, 4.556, 10.012], [-3.156, 1.822, 10.012], [-4.734, 4.556, 10.012], [0.0, 1.822, 10.012], [-1.578, 4.556, 10.012], [-11.046, 0.917, 12.327], [-12.625, 3.656, 12.326], [-7.894, 0.91, 12.325], [-9.468, 3.646, 12.325], [-4.736, 0.904, 12.332], [-6.316, 3.64, 12.33], [-1.58, 0.916, 12.337], [-3.158, 3.642, 12.335], [-14.203, 0.921, 12.33], [-0.001, 3.652, 12.335], [-12.62, 0.013, 13.451], [-14.2, 2.747, 13.45], [-9.47, 0.002, 13.445], [-11.043, 2.741, 13.442], [-6.319, -0.009, 13.45], [-7.893, 2.731, 13.451], [-3.16, -0.003, 13.458], [-4.742, 2.724, 13.452], [0.002, 0.01, 13.454], [-1.581, 2.737, 13.461], [-12.62, 1.844, 14.549], [-14.194, 4.574, 14.555], [-9.468, 1.822, 14.553], [-11.04, 4.557, 14.55], [-6.321, 1.806, 14.551], [-7.9, 4.556, 14.554], [-3.165, 1.821, 14.562], [-4.74, 4.541, 14.558], [0.01, 1.831, 14.559], [-1.575, 4.563, 14.559], [-11.05, 0.944, 16.844], [-12.589, 3.725, 16.902], [-7.908, 0.908, 16.928], [-9.444, 3.639, 16.908], [-4.769, 0.84, 16.901], [-6.338, 3.608, 16.862], [-1.6, 0.938, 16.893], [-3.177, 3.623, 16.897], [-14.167, 0.973, 16.884], [-15.778, 3.672, 16.885], [-18.082, 8.174, 19.219], [-17.071, 5.989, 19.369], [-15.998, 9.289, 19.389], [-20.196, 7.087, 19.325], [-19.165, 10.362, 19.219], [-23.365, 8.182, 19.169], [-22.285, 5.984, 19.198], [-21.267, 9.255, 19.296], [-25.49, 7.106, 19.103], [-24.43, 10.383, 19.198], [-28.663, 8.19, 19.284], [-27.582, 6.017, 19.3], [-26.558, 9.286, 19.206], [-30.766, 7.1, 19.263], [-29.694, 10.386, 19.116], [-17.6, 9.824, 21.176], [-16.538, 7.64, 21.174], [-15.462, 5.454, 21.166], [-19.69, 8.729, 21.142], [-18.649, 6.543, 21.174], [-22.864, 9.831, 21.137], [-21.812, 7.637, 21.16], [-20.753, 5.443, 21.149], [-24.951, 8.727, 21.1], [-23.908, 6.554, 21.09], [-28.109, 9.834, 21.131], [-27.043, 7.643, 21.142], [-25.994, 5.451, 21.14], [-30.198, 8.734, 21.173], [-29.157, 6.546, 21.145], [-18.114, 8.186, 23.05], [-17.062, 6.0, 23.05], [-16.01, 9.28, 23.05], [-20.218, 7.093, 23.05], [-19.166, 10.373, 23.05], [-23.374, 8.186, 23.05], [-22.322, 6.0, 23.05], [-21.27, 9.28, 23.05], [-25.478, 7.093, 23.05], [-24.426, 10.373, 23.05], [-28.634, 8.186, 23.05], [-27.582, 6.0, 23.05], [-26.53, 9.28, 23.05], [-30.739, 7.093, 23.05], [-29.687, 10.373, 23.05], [-17.588, 9.826, 24.83], [-16.536, 7.64, 24.83], [-15.484, 5.453, 24.83], [-19.692, 8.733, 24.83], [-18.64, 6.546, 24.83], [-22.848, 9.826, 24.83], [-21.796, 7.64, 24.83], [-20.744, 5.453, 24.83], [-24.952, 8.733, 24.83], [-23.9, 6.546, 24.83], [-28.108, 9.826, 24.83], [-27.056, 7.64, 24.83], [-26.004, 5.453, 24.83], [-30.213, 8.733, 24.83], [-29.16, 6.546, 24.83]]}, "run_times": ["search of a film's placings with PET-MAD (140 atoms): 37 s on 16 vCPUs (Intel Xeon).", "r²SCAN+rVV10 relaxation of a slab, 5 runs (60 to 140 atoms): 61 to 542 s each on 16 vCPUs (AMD EPYC, Intel Xeon)."]}